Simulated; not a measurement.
{"step": "Rh(acac)(cod)* → Rh(acac)* + cod*", "covered_by": "C2H5*, 7 in the cell, or 4.5 a nm²", "abbreviations": {"acac": "acetylacetonate, C5H7O2", "cod": "1,5-cyclooctadiene, C8H12"}, "face": "Rh(111)", "about": "Part of a network of reactions for the thermal atomic layer deposition of Rh on itself. The slab was cut from the crystal at rev-vdW-DF2's lattice (a = 3.811 Å), and is 6.6 Å thick, with its lowest 50% of atoms held. In rev-vdW-DF2's tests of this slab with Cl, CO and an adatom, a finer k-mesh than the energies' moved an energy of adsorption by up to 0.01 eV (0.6%), a wider cell (where the site was the same) by 0.04 eV (2.1%), and more held layers by 0.06 eV (3.0%), where the percentages are of those energies' mean size. The clean slab has no moment in rev-vdW-DF2, but r²SCAN+rVV10 has a magnetic state that is 3 meV an atom lower, which isn't used.", "method": "Plane-wave PAW DFT in our DFT code. rev-vdW-DF2 made the structures and vibrations, from starts that learned potentials proposed, and r²SCAN+rVV10, optB88-vdW and RPBE are single points on those structures. optB88-vdW is close kin to rev-vdW-DF2, so their agreement shows little. RPBE has no dispersion, so it binds large fragments too weakly, to the slab and to each other. A star marks what is adsorbed. Energies are electronic, with no zero-point energy unless they say so. PET-MAD ran with D3 dispersion. The slab is Rh100, with its lowest 50 atoms held, in a cell of 1.57 nm² by 30 Å, with a dipole correction. Its k-mesh is 2×2 shifted for structures and 3×3 for energies, which are extrapolated from a Gaussian smearing of 0.2 eV. Each energy had a search for lower electronic states. rev-vdW-DF2's also tested for a magnet, and the other methods have spin only where it found one. In a bond or a structure the slab's atoms are marked (s) and the layer's (l), and z is from the slab's highest atom under the layer alone. Atoms count as bonded within 1.22 times the sum of their covalent radii plus 0.1 Å, and hollows of different stacking aren't told apart. Wavenumbers are with the slab held still, so by the reduced mass the stretch of a bond to one of its atoms is too low, by up to about half where that atom is much the lighter. The layer is held still too, so the stretch of a heavy atom's bond to one of its light atoms can be several times too low. The layer's copies are spectators, and whatever the equation names is added to them. Every structure has that same count, which stay whole on the slab but are arranged anew, and its energy is taken against the layer alone, as its own search arranged it, which needn't be the lowest way. What is added can squeeze the spectators into the rest of a small cell, which can cost more than on a wide face at this coverage. Only a metal atom that is added, bare or in a complex, may bond to spectators, and not if one of its ligands is their like. Any other bond to one counts as another species, and so as another step. Whether such a layer would form, or last at a process's temperature, isn't tested here. Each reactant and product is at its lowest found, in a cell of its own with the whole layer. But Rh(acac)(cod)* was sought by landing the free molecule, so a lower form may lie behind a barrier. A path may pass through such a form, and the values still count from the given one.", "the_layer_alone_in_rev-vdW-DF2": {"copies_by_their_bonds": {"C to 1 Rh": 7}}, "search": "The learned potential PET-MAD began 64 scans, tried tops in 32 further arrangements of the spectators, and refined the lowest. DFT tried 2 of its lowest paths, and a lower one may exist. Moves between sites, of the spectators too, are taken to be faster than the step.", "known_errors": ["Against 15 barriers of small molecules on Ru, Rh, Ir and NiAl, derived from measurements (three are those of functionals that match molecular beams, one of them RPBE), the mean absolute error was 0.41 eV (46% of the mean size) in rev-vdW-DF2, 0.50 (55%) in r²SCAN+rVV10, 0.35 (39%) in optB88-vdW and 0.16 (18%) in RPBE. On average rev-vdW-DF2 put the 7 from the gas 0.56 eV (77%) too low, the 5 splittings on the surface 0.29 eV (31%) too low and the 3 recombinations 0.28 eV (22%) too high. In rev-vdW-DF2, 29 differences between them of over 0.2 eV (0.87 on average) were 58% off, and 86% had the right sign. So rev-vdW-DF2 missed our pass mark (0.2 eV and 25%, with differences under 50% off and 85% right in sign). RPBE met it. Trends between faces are barely tested. No measured case had a halogen, a precursor or a large ligand, or was on Mo or a silicide.", "In all 26 whole reactions that were checked against tabulated enthalpies (of metal halides, carbonyls and RuO₄), all four methods put the way from the gaseous precursor to the film too far uphill, by a mean 1.6 to 1.9 eV a molecule (47% to 57% of the mean size). Their spread doesn't show this error, and how it's shared among the steps is unknown.", "That check is of clean faces. Among spectators only two values were checked, water's binding among O on Ru and CO's barrier to burning among O on Rh (with 0.44 of a layer, against the measured 0.5), and the mean absolute error was 0.18 eV (20% of the mean size) in rev-vdW-DF2, 0.33 (37%) in r²SCAN+rVV10, 0.18 (21%) in optB88-vdW and 0.27 (30%) in RPBE. These are too few for a pass.", "A lower arrangement may exist. A fragment that is no step's reactant has seldom had such a start.", "Of 161 random states and tops on covered faces, a search twice as long from another seed found one lower by over 0.1 eV for 29 (18%), by 1.12 eV at most, and only a higher one for 25. It found one for 1 of the 2 that had none.", "In 14 random cases with no spin in the narrower cells, VASP's r²SCAN+rVV10 gave the saddles' heights over their two ends within 0.008 eV of this program's on average (1.0% of their mean size), and 0.04 eV at worst."], "outcome": "The top is a saddle that was converged on DFT's forces, with a negative curvature along its mode. DFT relaxations from its two sides gave the structures before and after it. Those could stop at 0.05 eV/Å, so either may be a shelf and no true minimum.", "top_above_the_reactants_eV": {"covered": {"rev-vdW-DF2": 2.51, "r²SCAN+rVV10": 2.51, "optB88-vdW": 2.57, "RPBE": 3.41, "range": "0.90 eV, 33% of their mean size (0.06 eV without RPBE)"}}, "top_above_the_free_molecule_eV": {"covered": {"rev-vdW-DF2": 1.74, "r²SCAN+rVV10": 1.49, "optB88-vdW": 1.49, "RPBE": 4.74, "range": "3.25 eV, 137% of their mean size (0.25 eV without RPBE)", "signs": "agree"}}, "rates": {"about": "By transition-state theory, at kT/h over the highest in free energy of the top and the two sides, with no tunnelling, diffusion or count of equivalent paths. Where two fragments meet, a constant is per site, and is to be multiplied by both coverages. The adsorbate's atoms vibrate harmonically on a rigid slab, with imaginary modes and those under 50 cm⁻¹ raised to that, which understates the entropy of what is loosely bound. They leave out the layer's own vibrations and the entropy of its arrangements. The products apart have no energy here, so no rise to them is counted.", "°C": [200, 300, 400], "forward": {"rev-vdW-DF2_zero_point_change_to_the_top_eV": -0.06, "rev-vdW-DF2_prefactor_over_the_top_at_300_°C_per_s": "1.4e+13", "log10_rate_constant_per_s": {"rev-vdW-DF2": [-13.1, -8.5, -5.2], "r²SCAN+rVV10": [-13.1, -8.4, -5.1], "optB88-vdW": [-13.7, -8.9, -5.6], "RPBE": [-22.6, -16.3, -11.9], "range": [9.5, 7.9, 6.8], "range_without_RPBE": [0.6, 0.5, 0.5]}}, "from_the_gas": {"about": "Of an ideal gas that is trapped at every collision, and then either leaves or takes this step, on 15 sites a nm². It assumes a free way to where the path begins, which may be a ready hole in the layer, so the real chance may be orders of magnitude lower.", "collisions_per_site_and_s_at_10_Pa": [4600.0, 4200.0, 3800.0], "log10_chance_per_collision_if_the_way_in_is_free": {"rev-vdW-DF2": [-23.7, -20.3, -17.9], "r²SCAN+rVV10": [-21.0, -18.1, -16.0], "optB88-vdW": [-21.0, -18.1, -16.0], "RPBE": [-55.6, -46.7, -40.3], "range": [34.6, 28.6, 24.3], "range_without_RPBE": [2.7, 2.2, 1.9]}}}, "in_rev-vdW-DF2": {"apart": {"Rh(acac)(cod)*": "no bond to the slab"}, "along_the_path": {"before": {"eV_against_the_top_on_the_structures_mesh": -0.51, "parting_Rh1–C18_Å": 2.2, "bonded": "Rh to 1 Rh; Rh to a spectator's H; Rh to a spectator's C"}, "top": {"eV_against_the_top_on_the_structures_mesh": 0.0, "parting_Rh1–C18_Å": 2.47, "bonded": "Rh to 1 Rh; Rh to a spectator's H; Rh to a spectator's C"}, "after": {"eV_against_the_top_on_the_structures_mesh": -0.6, "parting_Rh1–C18_Å": 4.02, "bonded": "Rh to 3 Rh; Rh to a spectator's H; Rh to a spectator's C"}}, "at_the_top": {"bonds_to_the_slab_Å": {"Rh1–Rh(s)": [2.73]}, "own_bonds_Å": {"C2–C6": 1.51, "Rh1–O7": 2.07, "C6–O7": 1.29, "C6–C8": 1.4, "C8–C10": 1.41, "C10–C11": 1.51, "Rh1–O15": 2.15, "C10–O15": 1.27, "Rh1–C16": 2.48, "Rh1–C18": 2.47, "C16–C18": 1.37, "C18–C20": 1.5, "C20–C23": 1.54, "C23–C26": 1.5, "C26–C28": 1.34, "C28–C30": 1.5, "C16–C33": 1.52, "C30–C33": 1.54}, "bader_charge_e": 0.07, "bader_charges_e": {"Rh1": 0.58, "C2": 0.02, "C6": 0.74, "O7": -1.09, "C8": -0.07, "C10": 0.79, "C11": 0.01, "O15": -1.09, "C16": -0.06, "C18": -0.09, "C20": 0.04, "C23": 0.06, "C26": -0.04, "C28": -0.03, "C30": 0.05, "C33": 0.05}, "work_function_eV": {"the_layer_alone": 4.4, "with_it": 3.8}, "wavenumbers_cm-1": "77i 38 51 60 67 70 75 78 91 96 105 121 126 159 171 179 199 207 213 236 242 258 273 281 300 345 407 415 454 515 537 572 630 633 661 664 707 713 747 759 796 823 871 892 911 925 947 967 977 993 997 999 1004 1005 1011 1050 1100 1145 1178 1180 1199 1231 1243 1246 1269 1296 1318 1326 1335 1341 1356 1371 1383 1392 1394 1411 1419 1420 1426 1427 1445 1457 1497 1544 1547 1677 2789 2884 2890 2920 2938 2942 2943 2944 2949 2982 2987 3003 3017 3020 3043 3047 3055 3065 3091", "to_the_nearest_spectators_Å": ["Rh1–H(l) 1.72", "Rh1–C(l) 2.32", "O7–H(l) 1.91", "H4–H(l) 1.98"]}}, "notes": ["Rh(acac)(cod)* is bound differently on the clean face (Rh to 2 Rh; C to 1 Rh (×3); O to 1 Rh (×2)), so the two faces' values are of unlike states.", "The clean face's top is no saddle.", "In RPBE the reactant lies above the free molecule at this structure, so barriers and rates from that state mean little there."], "run_times": ["a search for a fragment's layers with the learned potential PET-MAD (212 atoms): 8,177 s on 16 vCPUs (AMD EPYC).", "anneals by molecular dynamics, and relaxations with a learned potential, and not DFT (149 atoms): 92 s on one shared H100.", "relaxations with a learned potential, and not DFT (149 atoms): 2 s on one shared H100.", "rev-vdW-DF2 relaxation of a slab in our DFT code, 4 runs (149 atoms): 174 to 1,814 s each on 16 vCPUs (AMD EPYC, Intel Xeon).", "rev-vdW-DF2 single point on a slab in our DFT code, with a search for lower electronic states, 2 runs (149 atoms): 210 to 2,530 s each on 16 vCPUs (Intel Xeon).", "a search for a fragment's poses with the learned potential PET-MAD (135 atoms): 2,110 s on 16 vCPUs (AMD EPYC).", "a search for a step's saddles with the learned potential PET-MAD, 2 runs (135 to 184 atoms): 7,950 to 11,520 s each on 16 vCPUs (AMD EPYC).", "a search for a fragment's poses among spectators with the learned potential PET-MAD (184 atoms): 2,423 s on 16 vCPUs (Intel Xeon).", "rev-vdW-DF2 search for a saddle and its ends in our DFT code, with the learned potential PET-MAD choosing the steps (184 atoms): 3,718 s on 16 vCPUs (AMD EPYC).", "a run of our DFT code that needed more memory, 2 runs (149 to 184 atoms): 296 to 1,149 s each on 16 vCPUs (AMD EPYC, Intel Xeon).", "rev-vdW-DF2 single point on a slab in our DFT code, with a search for lower electronic states, 2 runs (149 to 184 atoms): 550 to 568 s each on 32 vCPUs (AMD EPYC).", "r²SCAN+rVV10 single point on a slab in our DFT code, with a search for lower electronic states, 2 runs (149 to 184 atoms): 1,131 to 1,548 s each on 16 vCPUs (Intel Xeon).", "optB88-vdW single point on a slab in our DFT code, with a search for lower electronic states, 2 runs (149 to 184 atoms): 179 to 362 s each on 16 vCPUs (AMD EPYC, Intel Xeon).", "RPBE single point on a slab in our DFT code, with a search for lower electronic states, 2 runs (149 to 184 atoms): 129 to 511 s each on 16 vCPUs (AMD EPYC, Intel Xeon).", "rev-vdW-DF2 force constants of an adsorbate by finite differences in our DFT code, 6 runs (184 atoms): 1,559 to 5,240 s each on 16 vCPUs (AMD EPYC, Intel Xeon)."]}